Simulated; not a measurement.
{"formula": "Y12Pd6In", "space_group": "Im-3", "property": "plasma frequency and Fermi velocity", "method": {"name": "r²SCAN", "program": "The DFT code and BoltzTraP2 26.3.1", "known_error": "In our tests on 28 metals, its plasma frequencies missed the measured ones by 13% in the median and were mostly too high, most of all in the magnets Fe and FeSn, at 1.7 and 2.6 times the measured."}, "notes": ["BoltzTraP2 interpolated the bands from 176 irreducible k-points. The sums over the Fermi surface are at 300 K, without spin–orbit coupling. The plasma frequency is Drude's, unscreened. All electrons are taken to have one mean free path λ, which isn't calculated. Correlations that make electrons heavier are left out."], "values": {"plasma_frequency_eV": 1.32, "rms_fermi_velocity_1e5_m_per_s": 1.46, "resistivity_times_mean_free_path_1e-16_ohm_m2": 43.1}, "structure": {"cell": {"a": 9.973}, "sites": [["Y", "24g", 0, 0.1828, 0.2986], ["Pd", "12e", 0.1365, 0, 0.5], ["In", "2a", 0, 0, 0]], "relaxed_in": "r²SCAN", "starting_structure": "a calculated one from the Alexandria database"}, "ground_state": {"method": "r²SCAN", "program": "dft", "energy_above_hull_meV_per_atom": 16, "magnetic_order": "none"}, "notes_on_the_results": {"notes": ["On their own k-mesh, these sums have 0.82 states per eV and atom at the Fermi level."]}, "run_times": {"this_property": ["r²SCAN single point with band energies, 7 runs (19 atoms, 5×5×5 k-mesh): from 7 s (bands at 18 k-points) to 53 s (bands at 320 k-points) on 16 vCPUs (AMD EPYC), summing to 3.5 min.", "BoltzTraP2, band interpolation and Boltzmann transport, 4 runs (19 atoms, 9 bands): from 3 s (18 irreducible k-points) to 4 s (176 irreducible k-points) on 4 vCPUs (AMD EPYC), summing to 13 s.", "Together these used 56 vCPU-minutes."]}}